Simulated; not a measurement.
{"formula": "SrCoF6", "space_group": "R-3", "property": "relaxed structure and formation energy", "method": {"name": "r²SCAN+U (U = 2.3 eV on Co)", "program": "dft", "known_error": "On oxides and halides with a U in our tests, it missed measured formation enthalpies by 0.03 eV per atom and volumes by 1% on average. Its competing phases and elements may have used any of our builds. Put on one zero, their energies agreed within 0.13 meV per atom in nine of ten, but about one magnetic run in fifty ended in another state."}, "notes": ["The hull is built from a list of measured and predicted phases of these elements, in the same method. Most of those were relaxed by a learned potential and then loosely by DFT, which in a few left the potential's cell as it was.", "The energies of the metals with a U, and of O₂, F₂ and Cl₂, each have a shift that is fitted to measured formation enthalpies.", "In our tests on fluorides of Cr and Co, the method favoured the metal's higher valence by about 0.2 eV per metal atom, which bears on the energy above the hull.", "The formation energy is relative to fcc Sr (ferromagnetic in r²SCAN, unlike the real metal; the moments lower that metal by about 8 meV per Sr atom), Co's fitted energy and F₂'s fitted energy.", "In our tests on five chlorides and bromides, the gap in r²SCAN with a U was up to 1.5 eV too narrow. We have tested no fluoride, whose gap may be several eV too narrow.", "r²SCAN+U can choose the wrong magnetic order, or give one to a crystal that really has none."], "caution": "Some of these results are doubtful; see the notes after them.", "structure": {"cell": {"a": 5.166, "c": 14.229}, "sites": [["Sr", "3a", 0, 0, 0], ["Co", "3b", 0, 0, 0.5], ["F", "18f", 0.0287, 0.4145, 0.0944]], "relaxed_in": "r²SCAN+U (U = 2.3 eV on Co)", "before_relaxation": {"source": "a calculated one from the Open Quantum Materials Database", "space_group": "R-3", "cell": {"a": 4.933, "c": 13.658}, "sites": [["Sr", "3a", 0, 0, 0], ["Co", "3b", 0, 0, 0.5], ["F", "18f", 0.0022, 0.4236, 0.0916]]}}, "values": {"formation_energy_eV_per_atom": -2.724, "energy_above_hull_meV_per_atom": 38, "band_gap_eV": 2.11, "gap_is_direct": false, "least_direct_gap_eV": 2.25, "density_g_per_cm3": 3.95, "volume_Å3_per_atom": 13.7, "magnetic_order": "ferromagnetic", "kind_of_order_is_decided_in_this_method": false, "net_moment_μB_per_formula_unit": 1.0, "dimensions_of_bonding": 3, "is_polar": false, "nearest_neighbours_Å": {"Co–F": 1.78, "Sr–F": 2.47}, "neighbours": {"Sr": "6 F at 2.47 Å [SrF₆ octahedron, angles 87 to 93°]", "Co": "6 F at 1.78 Å [CoF₆ octahedron]", "F": "1 Co at 1.78 Å and 1 Sr at 2.47 Å"}, "shortest_distances_of_other_pairs_Å": {"Sr–Co": 3.81}, "lowest_mixture_of_other_formulas": [{"formula": "SrCoF5", "space_group": "C2/c", "share_of_atoms": 0.875, "formation_energy_eV_per_atom": -3.055, "structure_is_by_analogy": true}, {"formula": "F2", "share_of_atoms": 0.125}], "energy_above_that_mixture_meV_per_atom": -51}, "notes_on_the_results": {"notes": ["DFT reaches this structure both by itself and after a learned potential has taken the relaxation's first steps. No distortion of lower symmetry was looked for, except any that an order of spins or orbitals brings, so the crystal may be unstable against one.", "Another state ties with parallel spins, which are shown by convention.", "The lowest orders that were compared lie within 1 meV per magnetic atom of each other, so in this method the crystal would order only below about 10 K, if at all, unless other pairs of spins couple more strongly.", "Through its 6 F, Sr shares corners with 6 Co. Through its 6 F, Co shares corners with 6 Sr.", "The crystal lies 38 meV per atom above another structure of this formula, one built by analogy with a form of SrNiF₆, in space group R-3m. That structure has a formation energy of −2.762 eV per atom and 12.2 Å³ per atom, and is listed with 8 atoms in its primitive cell. On its own mesh of k-points, that structure's gap is 1.8 eV in r²SCAN+U (a full calculation may find another magnetic order, and a gap that differs by about 1 eV).", "The magnetic order is undecided, since the lowest states are too close to rank with confidence.", "The gap depends on the order: in r²SCAN+U and on the same k-points, another state, with opposed spins and no net moment, has a gap that is 0.15 eV wider.", "Occupations of the d shells' natural orbitals, out of 1 for each spin, with U = 2.3 eV on Co: Co, majority 1.00 × 2, 0.99, 0.45 × 2 and minority 1.00 × 2, 0.37 × 2, 0.19.", "The electrons with a U may settle in several states, and this is the lowest that a search found in this cell.", "The band gap is indirect, from the zone-boundary point k = (0.5, 0, 0.5) to Γ. Both edges of the gap belong to the minority spin. The least direct gap within one spin lies at the zone-boundary point k = (0.5, 0, 0.5). Here k is in the reciprocal axes of the conventional cell."]}, "run_times": {"relaxation_and_ground_state": ["The learned potential PET-OMat, first guess at the structure, which DFT may not use (8 atoms): 11 s on 4 vCPUs (Intel Xeon).", "r²SCAN+U single point, 14 runs: from 5 s (8 atoms, 98 k-points, light settings) to 13 s (8 atoms, 7×7×7 k-mesh, spin-polarised) on 4 vCPUs (AMD EPYC), summing to 1.8 min.", "r²SCAN+U single point, 7 runs (spin-polarised): from 6 s (16 atoms, 54 k-points, light settings) to 29 s (16 atoms, 256 k-points) on 16 vCPUs (AMD EPYC), summing to 79 s.", "r²SCAN+U relaxation, 4 runs (8 atoms, spin-polarised): from 9 s (4×4×4 k-mesh, 2 steps) to 17 s (98 k-points, 7 steps) on 4 vCPUs (AMD EPYC), summing to 55 s.", "r²SCAN+U search for the lowest filling of the orbitals, 2 runs (8 atoms, 25 k-points, spin-polarised, light settings): 4 to 32 s each on 4 vCPUs (AMD EPYC).", "r²SCAN+U single point with band energies, 2 runs (8 atoms, 8×8×8 k-mesh, spin-polarised): 7 s (bands at 26 k-points) and 10 s (bands at 90 k-points) on 16 vCPUs (AMD EPYC).", "Together these used 40 vCPU-minutes."]}}